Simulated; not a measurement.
{"series": "Core levels after adsorption of the compounds MMe3 on bare monoclinic HfO₂(001)", "what_changes": "the central atom M", "about": "These values are gathered from the members' own records, and the series may have further members that aren't given here. A pair of members is compared in the methods that have both. The methods disagree on it if two put it in opposite orders, each by more than any stated margin, and it's otherwise too close to tell if one is within that margin. Signs are counted likewise. A percentage is null where the mean size is within the margin. Agreement between methods doesn't show that they're right.", "quantities": [{"quantity": "shift of the named atom's line from the free molecule's, in eV", "methods_and_checks": ["Plane-wave PAW DFT in VASP 6.6.1, as the difference of total energies with and without a core hole, corrected on a surface for the hole's periodic images. Each functional takes the same structure, which r²SCAN+rVV10 in our DFT code relaxed, mostly from a learned potential's proposal. Each element's binding energies are tied to one measured line, so the functionals' agreement on their size shows little, and it's their changes between members that test them. The runs have a frozen core, and on our test molecules r²SCAN's 2p shifts of Al, Si, P and S were on average 6 to 7% larger than all-electron PySCF's, by up to 0.6 eV, and some metals' were off by as large a share or more. A small shift whose initial- and final-state parts nearly cancel can be off by a larger one. A member with unlike atoms of an element gives the sort that its note names. Unless the quantity names an element, that atom can be of another element from one member to the next, as the one that binds comes first. Outside metals each face has its own zero, its vacuum level, so a change of binding energy between faces includes that of their potentials, and spectra wouldn't show it as it stands. Members can differ in their site and coverage, and their own records have the known errors."], "members": [{"member": "AlMe3", "note": "2p3/2 of Al in AlMe3, bonded to 3 C, and to O of the surface; counted from free AlMe3's Al bonded to 3 C; its sort is unchecked against measurements", "r²SCAN": -1.12, "HSE06": -1.13, "PBEsol": -1.21}, {"member": "GaMe3", "note": "2p3/2 of Ga in GaMe3, bonded to 3 C, and to O of the surface; counted from free GaMe3's Ga bonded to 3 C; its sort is unchecked against measurements", "r²SCAN": -1.04, "HSE06": -1.02, "PBEsol": -1.08}, {"member": "InMe3", "note": "3d5/2 of In in InMe3, bonded to 3 C, and to O of the surface; counted from free InMe3's In bonded to 3 C; its sort is unchecked against measurements", "r²SCAN": -0.29, "HSE06": -0.27, "PBEsol": -0.38}], "agreement": {"margin": 0.1, "all methods": {"on_each_member's_sign": {"agree": 3, "disagree": 0}, "on_each_pair's_order": {"agree": 2, "disagree": 0, "too_close_to_tell": 1}}, "HSE06 against r²SCAN": {"on_each_member's_sign": {"agree": 3, "disagree": 0}, "on_each_pair's_order": {"agree": 2, "disagree": 0, "too_close_to_tell": 1}, "mean_difference": 0.01, "mean_absolute_difference_as_percent_of_the_mean_size": 2.0, "mean_absolute_difference_in_changes_between_members_as_percent_of_their_mean_size": 3.6}, "PBEsol against r²SCAN": {"on_each_member's_sign": {"agree": 3, "disagree": 0}, "on_each_pair's_order": {"agree": 2, "disagree": 0, "too_close_to_tell": 1}, "mean_difference": -0.0733, "mean_absolute_difference_as_percent_of_the_mean_size": 9.0, "mean_absolute_difference_in_changes_between_members_as_percent_of_their_mean_size": 6.0}}}, {"quantity": "C 1s binding energy from the clean face's vacuum level, in eV", "methods_and_checks": ["Plane-wave PAW DFT in VASP 6.6.1, as the difference of total energies with and without a core hole, corrected on a surface for the hole's periodic images. Each functional takes the same structure, which r²SCAN+rVV10 in our DFT code relaxed, mostly from a learned potential's proposal. Each element's binding energies are tied to one measured line, so the functionals' agreement on their size shows little, and it's their changes between members that test them. The runs have a frozen core, and on our test molecules r²SCAN's 2p shifts of Al, Si, P and S were on average 6 to 7% larger than all-electron PySCF's, by up to 0.6 eV, and some metals' were off by as large a share or more. A small shift whose initial- and final-state parts nearly cancel can be off by a larger one. A member with unlike atoms of an element gives the sort that its note names. Unless the quantity names an element, that atom can be of another element from one member to the next, as the one that binds comes first. Outside metals each face has its own zero, its vacuum level, so a change of binding energy between faces includes that of their potentials, and spectra wouldn't show it as it stands. Members can differ in their site and coverage, and their own records have the known errors."], "members": [{"member": "AlMe3", "note": "1s of C in AlMe3, bonded to 3 H and Al, and to Hf of the surface; its sort is unchecked against measurements", "r²SCAN": 289.18, "HSE06": 289.24, "PBEsol": 289.24}, {"member": "GaMe3", "note": "1s of C in GaMe3, bonded to 3 H and Ga, and to Hf of the surface; its sort is unchecked against measurements", "r²SCAN": 288.96, "HSE06": 289.02, "PBEsol": 289.05}, {"member": "InMe3", "note": "1s of C in InMe3, bonded to 3 H and In, and to Hf of the surface; its sort is unchecked against measurements", "r²SCAN": 288.93, "HSE06": 289.01, "PBEsol": 289.0}], "agreement": {"margin": 0.1, "all methods": {"on_each_member's_sign": {"agree": 3, "disagree": 0}, "on_each_pair's_order": {"agree": 2, "disagree": 0, "too_close_to_tell": 1}}, "HSE06 against r²SCAN": {"on_each_member's_sign": {"agree": 3, "disagree": 0}, "on_each_pair's_order": {"agree": 2, "disagree": 0, "too_close_to_tell": 1}, "mean_difference": 0.0667, "mean_absolute_difference_as_percent_of_the_mean_size": 0.0, "mean_absolute_difference_in_changes_between_members_as_percent_of_their_mean_size": 8.0}, "PBEsol against r²SCAN": {"on_each_member's_sign": {"agree": 3, "disagree": 0}, "on_each_pair's_order": {"agree": 2, "disagree": 0, "too_close_to_tell": 1}, "mean_difference": 0.0733, "mean_absolute_difference_as_percent_of_the_mean_size": 0.0, "mean_absolute_difference_in_changes_between_members_as_percent_of_their_mean_size": 12.0}}}, {"quantity": "shift from the substrate's own line, of a surface atom that the species has changed, in eV", "methods_and_checks": ["Plane-wave PAW DFT in VASP 6.6.1, as the difference of total energies with and without a core hole, corrected on a surface for the hole's periodic images. Each functional takes the same structure, which r²SCAN+rVV10 in our DFT code relaxed, mostly from a learned potential's proposal. Each element's binding energies are tied to one measured line, so the functionals' agreement on their size shows little, and it's their changes between members that test them. The runs have a frozen core, and on our test molecules r²SCAN's 2p shifts of Al, Si, P and S were on average 6 to 7% larger than all-electron PySCF's, by up to 0.6 eV, and some metals' were off by as large a share or more. A small shift whose initial- and final-state parts nearly cancel can be off by a larger one. A member with unlike atoms of an element gives the sort that its note names. Unless the quantity names an element, that atom can be of another element from one member to the next, as the one that binds comes first. Outside metals each face has its own zero, its vacuum level, so a change of binding energy between faces includes that of their potentials, and spectra wouldn't show it as it stands. Members can differ in their site and coverage, and their own records have the known errors."], "members": [{"member": "AlMe3", "note": "4f7/2 of surface Hf bonded to 5 O, and to C of the species; its sort is unchecked against measurements", "r²SCAN": 0.11, "HSE06": 0.12, "PBEsol": 0.1}, {"member": "GaMe3", "note": "4f7/2 of surface Hf bonded to 5 O and H, and to C of the species; its sort is unchecked against measurements", "r²SCAN": 0.03, "HSE06": 0.04, "PBEsol": 0.03}, {"member": "InMe3", "note": "4f7/2 of surface Hf bonded to 5 O, and to C of the species; its sort is unchecked against measurements", "r²SCAN": 0.02, "HSE06": 0.02, "PBEsol": 0.02}], "agreement": {"margin": 0.1, "all methods": {"on_each_member's_sign": {"agree": 0, "disagree": 0, "too_close_to_tell": 3}, "on_each_pair's_order": {"agree": 0, "disagree": 0, "too_close_to_tell": 3}}, "HSE06 against r²SCAN": {"on_each_member's_sign": {"agree": 1, "disagree": 0, "too_close_to_tell": 2}, "on_each_pair's_order": {"agree": 0, "disagree": 0, "too_close_to_tell": 3}, "mean_difference": 0.00667, "mean_absolute_difference_as_percent_of_the_mean_size": null, "mean_absolute_difference_in_changes_between_members_as_percent_of_their_mean_size": null}, "PBEsol against r²SCAN": {"on_each_member's_sign": {"agree": 0, "disagree": 0, "too_close_to_tell": 3}, "on_each_pair's_order": {"agree": 0, "disagree": 0, "too_close_to_tell": 3}, "mean_difference": -0.00333, "mean_absolute_difference_as_percent_of_the_mean_size": null, "mean_absolute_difference_in_changes_between_members_as_percent_of_their_mean_size": null}}}]}